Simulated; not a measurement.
{"formula": "BaRhPdSb2", "space_group": "P4/nmm", "property": "electric field gradients and quadrupole couplings", "method": {"name": "r²SCAN", "program": "our DFT code", "known_error": "In our tests on 74 crystals, 83 quadrupole couplings of various elements lay typically 10% from the measured ones, and within 25% four times in five, though small ones can be far off."}, "notes": ["The gradients are for atoms at rest. Vzz is the tensor's principal value of largest size. A coupling is the size of eQVzz/h, for the isotope's tabulated quadrupole moment Q (Stone, IAEA, INDC(NDS)-0833, 2021). A site's number counts its element's sites in the structure's order.", "Spin–orbit coupling is left out, which can move the gradients at and beside Sb. In our tests it moved some heavy elements' by next to nothing, and Bi's in Bi₂Se₃ by over half.", "The gradient at Pd is what is left of large parts that cancel. In our repeats of gradients over 0.3 × 10²¹ V/m² that passed our other checks, our DFT code's and VASP's sizes differed by over a quarter at 3 of 36 sites of Pd and 12 of 55 of Pt."], "caution": "Some of these results are doubtful; see the notes after them.", "structure": {"origin_choice": 2, "cell": {"a": 4.766, "c": 10.472}, "sites": [["Ba", "2c", 0.25, 0.25, 0.2477], ["Rh", "2c", 0.25, 0.25, 0.6146], ["Pd", "2a", 0.75, 0.25, 0], ["Sb", "2b", 0.75, 0.25, 0.5], ["Sb", "2c", 0.25, 0.25, 0.8709]], "relaxed_in": "r²SCAN", "starting_structure": "a calculated one from the Open Quantum Materials Database"}, "values": {"sites": {"Ba": {"Vzz_1e21_V_per_m2": 1.48, "asymmetry": 0.0, "isotope": "137Ba", "quadrupole_coupling_size_MHz": 8.42, "highest_NQR_line_MHz": 4.21}, "Rh": {"Vzz_1e21_V_per_m2": -3.16, "asymmetry": 0.0}, "Pd": {"Vzz_1e21_V_per_m2": 2.34, "asymmetry": 0.0, "isotope": "105Pd", "quadrupole_coupling_size_MHz": 37.3, "highest_NQR_line_MHz": 11.2}, "Sb1": {"Vzz_1e21_V_per_m2": -18.2, "asymmetry": 0.0, "Vzz_axis": "along c", "isotope": "121Sb", "quadrupole_coupling_size_MHz": 239, "highest_NQR_line_MHz": 71.7}, "Sb2": {"Vzz_1e21_V_per_m2": 3.12, "asymmetry": 0.0, "Vzz_axis": "along c (towards a neighbouring Rh)", "isotope": "121Sb", "quadrupole_coupling_size_MHz": 41.0, "highest_NQR_line_MHz": 12.3}}}, "ground_state": {"method": "r²SCAN", "program": "our DFT code", "energy_above_hull_meV_per_atom": 1, "magnetic_order": "none"}, "notes_on_the_results": {"notes": ["By Löwdin's projections, Sb1's p orbital along the axis of Vzz holds 1.23 electrons, and the two across it 1.03 each on average; Sb2's p orbital along the axis of Vzz holds 1.12 electrons, and the two across it 1.17 each on average. These counts move charge from anions to cations, so they compare only between sites with like neighbours, and to about 0.03 electron. In our tests such counts followed large changes of a gradient, but not always those of about 10%.", "At Ba, Rh and Pd, a coarser mesh of k-points may change the gradient by up to a quarter, or by 0.04 × 10²¹ V/m² where it is small."]}, "run_times": {"this_property": ["Our DFT code, r²SCAN single point with electric field gradients (10 atoms, 1,620 k-points): 20 s on 16 vCPUs (AMD EPYC).", "Our DFT code, r²SCAN single point with electric field gradients (10 atoms, 768 k-points): 34 s on 4 vCPUs (AMD EPYC).", "Our DFT code, r²SCAN single point (10 atoms, 384 k-points): 32 s on 4 vCPUs (AMD EPYC).", "Together these used 9.7 vCPU-minutes."]}}